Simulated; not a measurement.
{"formula": "CaSe", "space_group": "Fm-3m", "property": "the optical frequencies, with the atoms that move in each", "method": {"name": "lattice dynamics at Γ, starting from the crystal as relaxed in r²SCAN", "program": "our DFT code", "run_in": "r²SCAN", "as_run": ["Our DFT code calculated the vibrations at Γ by perturbation theory in r²SCAN, for the relaxed crystal."], "in_general": "The harmonic frequencies at the zone centre of the primitive cell are calculated in the ground state's own method and magnetic order, for a metal or an insulator. They leave out the longitudinal shift, anharmonicity and the rest of the zone, so they can't show that a crystal is stable. Against 15 or more crystals' measurements, r²SCAN's and HSE06's highest frequency was typically 2 or 3% off, more if soft. Our DFT code gives the force constants, or VASP the forces on displaced atoms, from which our own scripts take them. The scripts impose the crystal's symmetry and the acoustic sum rule, and find the modes."}, "notes": ["Our DFT code calculated the vibrations at Γ by perturbation theory in r²SCAN, for the relaxed crystal."], "values": {"lowest_optical_vibration_at_Γ_in_cm⁻¹": 179, "highest_vibration_at_Γ_without_the_longitudinal_shift_in_cm⁻¹": 179}, "structure": {"cell": {"a": 5.935}, "sites": [["Ca", "4a", 0, 0, 0], ["Se", "4b", 0.5, 0.5, 0.5]], "relaxed_in": "r²SCAN", "starting_structure": "a measured one from the Crystallography Open Database"}, "notes_on_the_results": {"notes": ["Optical vibrations at Γ in cm⁻¹: 179 (×3). Its kinetic energy is 66% Ca and 34% Se. In a polar crystal these are the transverse frequencies.", "Each element's frequency in cm⁻¹, if one of its atoms moved in every primitive cell, all in step, with the other atoms held, as a root mean square over sites and directions: Ca 146 and Se 104. The root mean square of all the frequencies at Γ, with the three acoustic ones as zero, is 127 cm⁻¹."]}, "run_times": {"this_calculation": ["Our DFT code, r²SCAN DFPT Γ-point phonons with their ground state (2 atoms, 6×6×6 k-mesh): 7 s on 4 vCPUs (Intel Xeon)."]}}